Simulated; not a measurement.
{"formula": "SnS0.25Se0.75", "space_group": "Pnma", "property": "random alloy", "of": {"alloy": "SnS1-xSex", "x": 0.75}, "method": {"name": "r²SCAN+rVV10 on a special quasirandom cell of 80 atoms, at 0 K and without the entropy of mixing; the gap is HSE06's without spin–orbit coupling, self-consistent on one k-point, plus what a dense mesh adds in the end members, and with degenerate band edges averaged", "program": "The DFT code, and icet 4.0 for the arrangement", "known_error": "In our tests on 150 semiconductors to which it gave 1 to 4 eV, HSE06 missed the measured gap by 0.3 eV on average, and was up to about 1 eV too narrow in ionic ones; in 15 alloys, mostly of tetrahedral semiconductors, its bowing was 0.2 eV off on average."}, "notes": ["A point with no name holds a band edge of an end member, and in the alloy may lie on a valley's slope.", "The gap with spin–orbit coupling is HSE06's, less the 0.02 eV that the coupling takes from the end members' gaps in r²SCAN+rVV10, in proportion.", "The distances are means over each shared site's 3 nearest atoms.", "The formation energy is relative to grey Sn, trigonal Se and orthorhombic S₈.", "Coordinates of k are in the reciprocal axes of the conventional cell."], "values": {"band_gap_eV": 1.07, "band_gap_with_spin_orbit_eV": 1.05, "gap_type": "indirect", "valence_top_at": "near k = (0, 0, 0.46)", "conduction_bottom_at": "near k = (0, 0.32, 0)", "least_direct_gap_eV": 1.34, "gaps_to_the_conduction_edge_at_other_points_eV": {"Γ": 1.32, "near k = (0, 0.49, 0.12)": 1.37, "near k = (0, 0, 0.16)": 1.45}, "bowing_at_this_x_eV": 0.02, "end_members_gaps_in_this_structure_eV": {"SnS": 1.18, "SnSe": 1.04}, "mixing_energy_meV_per_atom": 3.1, "interaction_parameter_eV_per_shared_site": 0.033, "formation_energy_eV_per_atom": -0.486, "density_g_per_cm3": 5.81, "volume_Å3_per_atom": 26.58, "volume_above_vegards_law_percent": 0.3, "mean_nearest_neighbour_distances_Å": {"Sn–S": 2.65, "Sn–Se": 2.76}}, "measured": ["Measured on undoped Sn4Se3S (alloy, Pnma): band gap 0.94 eV (300 K).", "Measured on undoped Sn4Se3S (alloy, Pnma): band gap 0.99 eV (77 K)."], "structure": {"cell": {"a": 11.445, "b": 4.08, "c": 4.554}, "sites": [["Sn", "4c", 0.1182, 0.25, 0.1193], [{"S": 0.25, "Se": 0.75}, "4c", 0.3526, 0.25, 0.0134]], "relaxed_in": "r²SCAN+rVV10", "starting_structure": "one between the relaxed SnS and SnSe, both begun in the structure of SnS, which is a measured one from the Crystallography Open Database"}, "ground_state": {"method": "r²SCAN+rVV10", "program": "dft", "energy_above_hull_meV_per_atom": 3}, "notes_on_the_results": {"notes": ["The structure is the supercell's average, in SnS's symmetry, and the atoms lie up to 0.10 Å from its sites. A learned potential took the relaxation's first steps, and DFT finished it.", "Another structure of this formula, one from OQMD in space group Pm, is level with the crystal, and has nearly the same volume."]}, "run_times": {"this_property": ["r²SCAN+rVV10 single point, 3 runs (8 atoms): from 5 s (32 k-points) to 8 s (80 k-points) on 4 vCPUs, summing to 19 s.", "r²SCAN+rVV10 relaxation, 2 runs (8 atoms, 9 steps): 12 s (50 k-points) and 20 s (210 k-points) on 4 vCPUs.", "r²SCAN+rVV10 single point with band energies, 4 runs (8 atoms, 50 k-points): from 5 s (bands at 25 k-points) to 9 s (bands at 91 k-points) on 4 vCPUs (AMD EPYC), summing to 25 s.", "r²SCAN+rVV10+SOC single point with band energies (8 atoms, 32 k-points, bands at 15 k-points): 31 s on 4 vCPUs (AMD EPYC 7R43).", "The learned potential PET-MAD, first guess at the structure, which DFT may not use (8 atoms): 11 s on 4 vCPUs (AMD EPYC).", "r²SCAN+rVV10 single point, 2 runs (8 atoms): 7 s (80 k-points) and 8 s (40 k-points, spin-polarised) on 4 vCPUs (AMD EPYC).", "r²SCAN+rVV10 relaxation (8 atoms, 40 k-points, 11 steps): 15 s on 4 vCPUs (AMD EPYC).", "r²SCAN+rVV10 relaxation, 2 runs: 11 s (8 atoms, 192 k-points, 9 steps) and 90 s (80 atoms, 2×2×2 k-mesh, 7 steps) on 16 vCPUs (AMD EPYC).", "r²SCAN+rVV10 single point with band energies, 2 runs: 6 s (8 atoms, 48 k-points, bands at 84 k-points) and 71 s (80 atoms, 1 k-point, bands at 8 k-points) on 16 vCPUs (Intel Xeon).", "r²SCAN+rVV10 single point with band energies, 5 runs (8 atoms): from 3 s (10 k-points, bands at 8 k-points) to 6 s (48 k-points, bands at 37 k-points) on 4 vCPUs (AMD EPYC), summing to 23 s.", "The learned potential PET-MAD, relaxations of the shaken end members, with the choice of their supercell (80 atoms): 36 s on 4 vCPUs (AMD EPYC).", "HSE06 single point with band energies, 4 runs (8 atoms, bands at 8 k-points): from 13 s to 21 s (both of those: 72 k-points) on 16 vCPUs, summing to 61 s.", "icet and the learned potential PET-MAD, search for a special quasirandom structure, and its relaxation to start DFT from (80 atoms): 38 s on 4 vCPUs (AMD EPYC).", "r²SCAN+rVV10+SOC single point with band energies, 2 runs (8 atoms, 10 k-points, bands at 8 k-points): 6 to 9 s each on 4 vCPUs (AMD EPYC).", "HSE06 single point with unfolded bands (80 atoms, 1 k-point, bands at 7 k-points): 48 min on 32 vCPUs (Intel Xeon).", "Together these used 27 vCPU-hours.", "Of these, the runs added for a random alloy's supercell (methods run: r²SCAN+rVV10, a learned potential, HSE06, r²SCAN+rVV10+SOC) used 27 vCPU-hours.", "A calculation may also rest on runs that weren't added for it.", "Its runs, timed or not, include those on its pure end members."]}}